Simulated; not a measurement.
{"formula": "VMn3Ru4", "space_group": "Pmmm", "property": "magnetic ground state among collinear orders", "method": {"name": "r²SCAN", "program": "dft", "known_error": "On metals of V to Ni other than oxides and halides in our tests, it told rightly whether a magnet has a net moment or is an antiferromagnet in 82 of 96, made strong magnets' net moments 14% too large on average, and gave moments to 13 of 22 that have no magnetic order. Its competing phases and elements may have used any of our builds. Put on one zero, their energies agreed within 0.13 meV per atom in nine of ten, but about one magnetic run in fifty ended in another state."}, "notes": ["The moments are spins alone, and a site's is that within a sphere whose radius is about 0.4 of its atom's shortest bond.", "A label such as Mn1 counts that element's sites, in the structure's order.", "The polarisation is averaged over about 0.1 eV.", "Moments that are too large can reverse the polarisation's sign, as they do in iron.", "In our tests r²SCAN made most magnetic metals' net moments too large, a few by over half. A weak moment can be several times too large, and even a large one may not be real.", "r²SCAN's large moments on Mn made several metals' volumes over 5% too large in our tests."], "caution": "Some of these results are doubtful; see the notes after them.", "structure": {"cell": {"a": 3.014, "b": 4.228, "c": 8.446}, "sites": [["V", "1a", 0, 0, 0], ["Mn", "1c", 0, 0, 0.5], ["Mn", "2r", 0, 0.5, 0.2524], ["Ru", "1f", 0.5, 0.5, 0], ["Ru", "1h", 0.5, 0.5, 0.5], ["Ru", "2s", 0.5, 0, 0.2411]], "relaxed_in": "r²SCAN", "starting_structure": "a calculated one from the Alexandria database"}, "values": {"magnetic_order": "ferromagnetic", "kind_of_order_is_decided_in_this_method": true, "net_moment_μB_per_formula_unit": 10.31, "magnetisation_T": 1.12, "site_moments_μB": {"V": 0.13, "Mn1": 3.59, "Mn2": 3.45, "Ru1": -0.11, "Ru2": -0.08, "Ru3": -0.06}, "spin_polarisation_at_fermi_level_percent": 63, "list_of_orders": [{"order": "parallel spins", "energy_meV_per_magnetic_atom": 0}, {"order": "spins opposed in none of the Mn1–Mn2 pairs at 2.98 Å, none of the Mn2–Mn2 pairs at 4.18 Å and all at 4.27 Å", "energy_meV_per_magnetic_atom": 11.4}, {"order": "spins opposed in all of the Mn1–Mn2 pairs at 2.98 Å, none of the Mn2–Mn2 pairs at 4.18 Å and none at 4.27 Å", "energy_meV_per_magnetic_atom": 49}]}, "ground_state": {"method": "r²SCAN", "program": "dft", "energy_above_hull_meV_per_atom": 0}, "notes_on_the_results": {"notes": ["By their coarse meshes of k-points, the list's energies can be several meV off.", "This is the lowest state found from 16 collinear starts. The list's distances and energies, per Mn, are from rougher runs with fewer k-points, on the structure relaxed from parallel spins. With the two compared states relaxed and with the full k-points, the best other state lies 9.9 meV per Mn higher. The list leaves out further states, from +60 up."]}}